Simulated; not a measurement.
{"formula": "MgAgSb", "space_group": "I-4c2", "property": "point defect", "of": {"defect": "Nd on Ag's site", "site": ["Ag", "4a", 0, 0, 0.25]}, "method": {"name": "r²SCAN supercell at one k-point, searched from several starting structures in PBEsol, corrected for its size, and set against HSE06's band edges, with the 4f electrons of Nd held in the core, as many as Nd³⁺ has", "program": "VASP 6.6.1, with our DFT code for the band edges and the permittivity, and pydefect 0.10.1 for the correction", "known_error": "This sort of defect wasn't checked systematically, but donors' levels deeper than 0.1 eV were 0.4 eV from measured ones on average, and anion vacancies' 0.6 eV; any level at which the 4f shell of Nd gains or loses an electron is missing, and so is any charge that needs one; formation energies were 0.5 eV off for Schottky and Frenkel pairs, nearly all in halides, and a like calculation of neutral oxygen vacancies was 0.8 eV off."}, "notes": ["Charges from +2 to 0 were calculated, in a supercell of 96 atoms whose images lie 13.0 Å apart. There, at one mean-value k-point, away from Γ, VASP relaxed twelve defect structures with PBEsol, and then, with r²SCAN, the best at each charge that the defect held. A relaxation stops, often at its first step in the second functional, once it is predicted to gain under 4 meV more in the first or 8 meV in the second, and that gain is counted. One that runs out of steps may have up to 50 meV left. The size correction (after Kumagai and Oba) uses a static permittivity of 31 to 32 by axis. Of three sites it is on the one that is lowest at a charge of +2, by 0.72 and 1.03 eV in PBEsol. Its other charges were started only there, and on another site its levels may differ.", "Only the nearest neighbours are listed, so longer bonds may be left out."], "caution": "Some of these results are doubtful; see the notes after them.", "values": {"host_band_gap_eV": 0.3, "stable_charges": [2, 1, 0], "further_charges_may_be_stable": true, "transition_levels": [{"charges": "+2/+1", "above_valence_band_eV": 0.21, "below_conduction_band_eV": 0.09}, {"charges": "+1/0", "above_valence_band_eV": null, "below_conduction_band_eV": null}], "formation_energy_with_fermi_level_at_valence_band_top_eV": {"+2": 2.17, "+1": 2.38, "0": null}, "formation_energy_with_fermi_level_in_mid_gap_eV": 2.46, "growth_for_these_energies": {"favours_the_defect": "most", "chemical_potentials_from_elements_at_0_K_eV": {"Nd": -3.14, "Ag": 0.0}, "in_equilibrium_with": ["the phases into which the crystal would decompose, in its place", "elemental Ag", "elemental Sb", "solid NdAgSb₂ (structure by analogy)"]}, "unpaired_electrons_outside_4f_shells": {"+2": 0, "+1": 1}}, "structure": {"cell": {"a": 9.221, "c": 12.653}, "sites": [["Mg", "16i", 0.0276, 0.2809, 0.1133], ["Ag", "4a", 0, 0, 0.25], ["Ag", "4b", 0, 0, 0], ["Ag", "8e", 0.2801, 0.2801, 0.25], ["Sb", "16i", 0.0267, 0.2661, 0.3832]], "relaxed_in": "r²SCAN", "starting_structure": "a measured one from the Crystallography Open Database"}, "ground_state": {"method": "r²SCAN", "program": "our DFT code", "energy_above_hull_meV_per_atom": 23, "magnetic_order": "none"}, "notes_on_the_results": {"notes": ["Aligned by the mean electrostatic potential, HSE06's valence-band top lies 0.17 eV below r²SCAN's, and its conduction-band bottom 0.10 eV below r²SCAN's, whose gap is 0.22 eV with the supercell's settings. These values leave out spin–orbit coupling, which hardly changes the ground state's gap. Unless it is said below, a deep level stays put while those edges move, so its depth changes by that edge's shift.", "The level (+1/0) isn't given: a further electron may well be held like the one before it, but this method can't show how deeply. It isn't known whether the defect can turn negative. At a charge of +1 the electron has a wide orbital made of the band's own states, so that electron's energy is counted from the conduction-band bottom, and moves with it from r²SCAN to HSE06.", "At a charge of +2, it has 4 Sb at 3.01 to 3.03 Å, 6 Ag at 3.13 to 3.52 Å and 4 Mg at 3.40 to 3.43 Å, where Ag had 5 Ag at 2.87 to 3.65 Å, 4 Sb at 2.99 Å and 4 Mg at 3.12 Å. At a charge of +1, with one unpaired electron, it has 4 Sb at 3.02 to 3.05 Å, 6 Ag at 3.15 to 3.48 Å and 4 Mg at 3.33 to 3.43 Å, where Ag had 5 Ag at 2.87 to 3.65 Å, 4 Sb at 2.99 Å and 4 Mg at 3.12 Å.", "These energies put the crystal 23 meV per atom above its competing phases of other formulas, which is within the functional's error, so it is taken as level with them, which narrows the chemical potentials' range or fixes them.", "The 4f electrons of Nd are held in the core, so any band edge, level or trapping that they would bring is left out. That near the valence-band top, and at so high a charge, (+2/+1) may not lie in the gap at all, given the error of the correction for the cell's size.", "These numbers aren't settled, and are only for information. With the Fermi level at the valence-band top, the formation energy came out at 2.67 eV or less at a charge of 0. A bound isn't a run's energy, but that of the next charge with a weakly bound carrier added.", "Another form of this crystal is 3 meV per atom lower, so this one may be unstable to a distortion that this supercell can't hold.", "The remaining notes are on the crystal's structure and ground state.", "In r²SCAN, a gap as narrow as this crystal's is often half the real one, or less."]}, "run_times": {"this_property": ["Our DFT code, r²SCAN single point (24 atoms, 16 k-points): 24 s on 4 vCPUs (Intel Xeon).", "Our DFT code, HSE06 single point with band energies, 3 runs (24 atoms, 3×3×3 k-mesh): from 3.2 min (bands at 4 k-points) to 5.4 min (bands at 10 k-points) on 32 vCPUs (Intel Xeon), summing to 14 min.", "Our DFT code, r²SCAN single point with band energies (24 atoms, 75 k-points, bands at 4 k-points): 71 s on 4 vCPUs (Intel Xeon).", "Our DFT code, r²SCAN DFPT Γ-point phonons, permittivity and Born charges with their ground state (24 atoms, 75 k-points, 8×8×8 k-mesh for the density and further k-points of its own for the field's response): 21 min on 16 vCPUs (Intel Xeon).", "pydefect, finite-size charge corrections, 9 runs: 1 to 2 s each on 4 vCPUs (AMD EPYC), summing to 15 s.", "Its runs, timed or not, include those on the perfect crystal, and any on an element, but not those behind its hull of competing phases."]}}